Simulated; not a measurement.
{"formula": "AlPO4", "space_group": "Ima2", "property": "effective masses", "method": {"name": "r²SCAN without spin–orbit coupling or phonons, as the bare bands' conductivity masses, averaged over each edge's carriers at 300 K", "program": "The DFT code and BoltzTraP2 26.3.1", "known_error": "We have no test on bands as narrow as its holes', whose masses depend strongly on the functional, and whose real carriers often hop as small polarons, while in our tests the electrons' masses of 12 semiconductors were 8% off HSE06's."}, "notes": ["A carrier's mass is the harmonic mean over directions.", "The distance to the next band is the least at one k-point, among the states within 0.1 eV of the edge.", "Values are capped at 50 mₑ. A heavier mass is only rough, and the interpolation's noise can make it far too light.", "The remaining notes are on the crystal's structure and ground state.", "The gap in r²SCAN is typically 20 to 30% too narrow, by our tests."], "caution": "The crystal's structure or ground state is in some doubt; see the notes after the results.", "values": {"electron_mass_mₑ": 0.63, "electron_masses_by_direction_mₑ": {"along c": 0.59, "along b": 0.63, "along a": 0.66}, "electron_density_of_states_mass_mₑ": 0.62, "effective_density_of_conduction_states_at_300_K_per_cm3": 1.2e+19, "conduction_bottom_at": "Γ", "distance_to_the_next_conduction_band_eV": 1.02, "hole_mass_mₑ": 5.2, "hole_masses_by_direction_mₑ": {"along c": 1.8, "along a": "over 50", "along b": "over 50"}, "hole_density_of_states_mass_mₑ": 7.3, "effective_density_of_valence_states_at_300_K_per_cm3": 4.9e+20, "valence_top_at": "Γ", "distance_to_the_next_valence_band_eV": 0.0}, "structure": {"cell": {"a": 18.91, "b": 13.599, "c": 8.428}, "sites": [["Al", "4b", 0.25, 0.1408, 0], ["Al", "8c", 0.0402, 0.6393, 0.5036], ["Al", "8c", 0.0992, 0.0564, 0.5041], ["P", "4b", 0.25, 0.1317, 0.384], ["P", "8c", 0.0391, 0.6428, 0.8771], ["P", "8c", 0.1013, 0.0571, 0.8767], ["O", "4b", 0.25, 0.1329, 0.2041], ["O", "4b", 0.25, 0.2364, 0.4474], ["O", "8c", 0.0604, 0.6294, 0.7038], ["O", "8c", 0.0411, 0.1295, 0.3943], ["O", "8c", 0.0499, 0.1149, 0.9814], ["O", "8c", 0.0606, 0.7449, 0.9325], ["O", "8c", 0.0778, 0.5669, 0.9785], ["O", "8c", 0.0893, 0.5534, 0.3973], ["O", "8c", 0.0888, 0.0854, 0.7035], ["O", "8c", 0.1766, 0.0818, 0.9234], ["O", "8c", 0.1849, 0.0773, 0.4433]], "relaxed_in": "r²SCAN", "starting_structure": "a calculated one from the Materials Project"}, "ground_state": {"method": "r²SCAN", "program": "dft", "energy_above_hull_meV_per_atom": 19, "magnetic_order": "none"}, "notes_on_the_results": {"notes": ["Holes, whose edge lies at Γ: 1.83 mₑ along c, 59 along a and 91 along b, with a harmonic mean of 5.22. Their density-of-states mass, with all bands and valleys, is 7.28 mₑ. At the edge's own wavevector, the next band lies 0.02 eV lower. Among the states within 0.1 eV of the edge, that vertical distance falls to zero.", "The remaining notes are on the crystal's structure and ground state.", "The crystal's relaxation moved far from the starting structure.", "The crystal lies 19 meV per atom above another structure of this formula, a measured one (COD 9010367) in space group P3_121."]}, "run_times": {"this_property": ["r²SCAN single point with band energies, 5 runs (60 atoms, 12 k-points): from 44 s (bands at 12 k-points) to 5.1 min (bands at 320 k-points) on 16 vCPUs (Intel Xeon), summing to 17 min.", "BoltzTraP2, band interpolation and Boltzmann transport (60 atoms, 17 bands, 264 irreducible k-points): 4 s on 4 vCPUs (Intel Xeon).", "Together these used 4.7 vCPU-hours."]}}